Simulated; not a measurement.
{"formula": "AlH3", "space_group": "R-3c", "property": "Seebeck coefficient against doping and temperature", "of": {"carriers": "holes"}, "method": {"name": "Boltzmann equation at a constant relaxation time, on r²SCAN's bands with spin–orbit coupling", "program": "The DFT code and BoltzTraP2 26.3.1", "known_error": "In our only tests with gaps over 1 eV in r²SCAN, on three oxides and TiCoSb, whose gaps reach 2.2 eV, it fell short of all 14 measured coefficients, typically by a third."}, "notes": ["BoltzTraP2 interpolated the bands from 382 k-points that symmetry leaves distinct, and misses further points near the edges by about 2 meV.", "Each mass is that of one parabolic band with as many holes and the same conductivity or Seebeck coefficient.", "The values without an axis are for grains of all orientations side by side.", "While one sign of carrier conducts, the coefficient depends on how the relaxation time changes with energy, and not on its length. The second set of values has scattering in proportion to the density of states, which in doped crystals missed measurements by more, nearly always falling short, and sometimes had the wrong sign.", "Doping only moves the Fermi level in the static crystal's bands, which is crude at 10²¹ per cm³. Phonon drag and polarons are left out, and whether the crystal can be so doped or so heated isn't calculated.", "The remaining notes are on the crystal's structure and ground state.", "The gap in r²SCAN is typically 20 to 30% too narrow, by our tests."], "caution": "Some of these results are doubtful; see the notes after them.", "values": {"net_doping_per_cm3": [1e+18, 1e+19, 1e+20, 1e+21], "seebeck_coefficient_microvolt_per_K": {"300 K": [817, 619, 421, 222], "600 K": [870, 672, 473, 274], "900 K": [894, 696, 497, 297]}, "seebeck_coefficient_with_scattering_by_density_of_states_microvolt_per_K": {"300 K": [827, 628, 430, 234], "600 K": [884, 686, 487, 288], "900 K": [910, 712, 514, 314]}, "seebeck_coefficient_by_axis_microvolt_per_K": {"a": {"300 K": [820, 622, 424, 225], "600 K": [873, 675, 477, 277], "900 K": [897, 699, 500, 300]}, "c": {"300 K": [815, 616, 418, 219], "600 K": [866, 668, 469, 270], "900 K": [890, 692, 493, 294]}}, "conductivity_over_relaxation_time_1e18_per_ohm_m_s": {"300 K": [0.012, 0.12, 1.2, 12], "600 K": [0.013, 0.13, 1.3, 13], "900 K": [0.014, 0.14, 1.4, 14]}, "conductivity_over_relaxation_time_by_axis_1e18_per_ohm_m_s": {"a": {"300 K": [0.0091, 0.091, 0.91, 9.3], "600 K": [0.01, 0.1, 1.0, 11], "900 K": [0.011, 0.11, 1.1, 11]}, "c": {"300 K": [0.017, 0.17, 1.7, 18], "600 K": [0.019, 0.19, 1.9, 19], "900 K": [0.02, 0.2, 2.0, 20]}}, "fermi_level_below_the_valence_band_top_eV": {"300 K": [-0.19, -0.13, -0.07, 0.0], "600 K": [-0.41, -0.29, -0.17, -0.05], "900 K": [-0.65, -0.47, -0.29, -0.1]}, "conductivity_mass_in_electron_masses": {"300 K": [2.4, 2.4, 2.4, 2.3], "600 K": [2.1, 2.1, 2.1, 2.1], "900 K": [2.0, 2.0, 2.0, 2.0]}, "seebeck_mass_in_electron_masses": {"300 K": [12, 12, 12, 12], "600 K": [9.2, 9.2, 9.2, 8.9], "900 K": [7.4, 7.4, 7.4, 7.1]}, "highest_power_factor_over_relaxation_time_1e10_W_per_m_K2_s": {"300 K": 60, "600 K": 100, "900 K": 120}, "doping_at_that_power_factor_per_cm3": {"300 K": 1e+21, "600 K": 1e+21, "900 K": 1e+21}, "seebeck_coefficient_at_that_power_factor_microvolt_per_K": {"300 K": 222, "600 K": 274, "900 K": 297}, "gap_of_these_bands_eV": 3.01}, "structure": {"cell": {"a": 4.434, "c": 11.761}, "sites": [["Al", "6b", 0, 0, 0], ["H", "18e", 0.3728, 0, 0.25]], "relaxed_in": "r²SCAN", "starting_structure": "a calculated one from the Materials Project"}, "ground_state": {"method": "r²SCAN", "program": "dft", "energy_above_hull_meV_per_atom": 0, "magnetic_order": "none"}, "notes_on_the_results": {"notes": ["The bands have a gap of 3.01 eV, against a gap of 3.01 eV without spin–orbit coupling.", "Within 0.3 eV of their top, the valence bands have maxima at a point near k = (0.04, 0.27, 0.83) (3 valleys) and at Γ (one valley, 0.12 eV lower). Here k is in the reciprocal axes of the conventional cell. Valleys with a barrier of under 15 meV between them count as one.", "The highest power factor is sought among the dopings of 10¹⁷ to 10²¹ per cm³ that give the coefficient the carriers' own sign, and leave the Fermi level within 0.5 eV of the gap. At 300, 600 and 900 K it is still rising at one of those limits."]}, "run_times": {"this_property": ["r²SCAN+SOC single point with band energies, 2 runs (8 atoms, 5×5×5 k-mesh): 6 s (bands at 85 k-points) and 7 s (bands at 300 k-points) on 16 vCPUs (Intel Xeon).", "r²SCAN+SOC single point with band energies (8 atoms, 5×5×5 k-mesh, bands at 37 k-points): 7 s on 4 vCPUs (Intel Xeon).", "BoltzTraP2, band interpolation and Boltzmann transport (8 atoms, 3 bands, 382 irreducible k-points): 8 s on 4 vCPUs (AMD EPYC).", "BoltzTraP2, band interpolation and search for valleys (8 atoms, 3 bands, 382 irreducible k-points): 6 s on 4 vCPUs (AMD EPYC).", "Together these used 4.9 vCPU-minutes."]}}